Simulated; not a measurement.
{"molecule": "ReOCl3", "what": "How trichlorooxorhenium ionises, takes up an electron and breaks into ions, in the gas", "formula": "Cl3ORe", "about": "Each species is calculated as one molecule in vacuum, in its lowest form found. Molecules are chosen to fill series, and some have never been made.", "series": ["The ions of MOCl3, in the gas", "The ions of ReOₙCl3, in the gas", "The ions of ReOClₙ, in the gas", "Ions by the loss of O from MOCl3, in the gas", "Ions by the loss of O from ReOClₙ, in the gas", "Ions by the loss of Cl from MOCl3, in the gas", "Ions by the loss of Cl from ReOₙCl3, in the gas", "Ions by the loss of Cl from ReOClₙ, in the gas"], "method": {"program": "PySCF 2.15.1, with density fitting. Our own code converges most of its orbitals, by direct minimisation, moves the atoms, and does some of its sums in a faster order.", "structures": "Relaxed in ωB97X-D3(BJ) and def2-TZVP (def2-SVP on C and H past 12 atoms), with core potentials beyond Kr, and with diffuse s and p functions for an anion. Differences of its forces gave the harmonic vibrations. Hirshfeld's charges and spins rest on spherical, spin-restricted Hartree–Fock atoms in their ground configurations, with fractional fillings.", "search": "A neutral's shapes, conformers and spins were searched with the learned potential OrbMol-v2, and then with DFT. Each ion was relaxed in its likely spins, first in def2-SVP, from the neutral's structure, from forms that the potential proposed and, with up to 8 atoms, from stretched and bent ones. It's the lowest form that any start reached, even if its bonds changed. Other isomers weren't searched for, and may lie lower.", "energies": "Differences of single points on those structures, with all electrons and scalar relativity (X2C), in x2c-TZVPPall with diffuse s, p and d functions (on H, x2c-TZVPall with a diffuse s). Each electronic state is the lowest found in ωB97X-D3(BJ), and the other methods start from it. Open shells are unrestricted, and so is a singlet where that was found to lower it. The main method is ωB97M-V, whose VV10 term is added after convergence, and B2GP-PLYP is a double hybrid. Each species has the spin that is lowest in ωB97M-V, unless all three other functionals put another lower. PBE0, and r²SCAN more so, tend to spread a hole or an extra electron too widely, which makes such ions too stable. An anion counts only if it holds its electron, in ωB97M-V and at its own structure, since the energy of one that doesn't depends on the basis.", "CCSD(T)": "On BHandHLYP's determinant of the same state, in x2c-QZVPPall with diffuse s to f functions (on H, x2c-TZVPPall with diffuse s and p). The empty orbitals are cut to the natural ones with fillings over about 10⁻⁴, and MP2 adds the rest. The valence is correlated, with the outer core of groups 1 to 12 and the filled d shell of groups 13 and 14. It isn't extrapolated to a complete basis.", "shared_terms": "Every method's value includes the same spin–orbit shift, from two-component X2C with Boettger's screening, in a split-valence basis, with 30% exact and 70% non-collinear Slater exchange, whose spin part is scaled where a transition metal's spin would otherwise change. In tests that scaling itself lowered a state by up to 0.14 eV (2% of an ionisation energy), and which states had it isn't recorded. The shift can also miss much of a degenerate level's lowering, which matters most in small radicals of heavy metals. Adiabatic values and thresholds are for 0 K, with the same unscaled zero-point energies. Vertical ones have none. An affinity is positive where the anion lies below the neutral.", "neutrals_whose_search_was_refined_in_PBE0-D3(BJ)_in_dft": ["ReCl3"]}, "checks_against_measurements": ["On 24 measured vertical ionisation energies of transition metals' compounds (d⁰ and d¹⁰ halides and oxides, metallocenes and two carbonyls), ωB97M-V is off by a mean of 0.22 eV (2.3%), which passes the limit of 5% that was set beforehand, as do its trends. It had no case like this one, so this counts as unchecked.", "On 23 measured adiabatic ionisation energies of transition metals' compounds (small oxides, carbonyls, Cp compounds and three monofluorides), ωB97M-V is off by a mean of 0.22 eV (2.9%), which passes the limit of 5% that was set beforehand, as do its trends. It had no case like this one, so this counts as unchecked.", "On 36 measured adiabatic electron affinities of transition metals' compounds (mostly oxides and carbonyls, with only two halides), ωB97M-V is off by a mean of 0.20 eV (9.8%), which passes the limit of 12% that was set beforehand, as do its trends. It had no case like this one, so this counts as unchecked.", "On 14 measured vertical detachment energies (two thirds of them of metal halides' closed-shell anions), ωB97M-V is off by a mean of 0.13 eV (2.7%), but that is too few to judge. It gave no value for 1 more. Its mean signed error is -2.0%, and its largest is 0.22 eV. Its differences between related molecules are 17% off, and 5 of the 5 that are clearly not zero have the right sign. The other methods' mean errors are PBE0-D3(BJ) 11.1% on 14, r²SCAN-D4 15.0% on 14, B2GP-PLYP-D3(BJ) 5.4% on 14, CCSD(T) 1.2% on 14.", "On 16 measured thresholds of dissociative ionisation (of halomethanes, three hydrides and three carbonyls), ωB97M-V is off by a mean of 0.25 eV (2.1%), which passes the limit of 3% that was set beforehand, as do its trends. It had no case like this one, so this counts as unchecked.", "Vertical affinities and the other thresholds have no check of their own."], "check_of_the_search": "120 of these molecules, of up to 25 atoms, were drawn at random and calculated again from other starts, with twice the search. Of 63 main-group ones, 59 kept their ionisation energies and adiabatic affinity within 0.05 eV (about 0.5% of an ionisation energy), and in 1 a value changed by over 0.2 eV or only one search found the ion. Of 57 with a transition metal, 54 kept their ionisation energies and adiabatic affinity within 0.05 eV (about 0.5% of an ionisation energy), and in none a value changed by over 0.2 eV or only one search found the ion.", "check_in_a_second_code": "Psi4 1.11 repeated ωB97M-V's single points for 56 small molecules drawn at random, from its own first guess and with no search for the electronic state. Of 99 adiabatic ionisation energies and affinities, 88 agree within 0.02 eV (about 0.2% of an ionisation energy, or 1% of an affinity), and 9 differ by over 0.1 eV. In 8 of those Psi4's total energies are the higher, as they would be if it stopped in a higher state. The median difference is 0.3 meV. ", "doubts": ["Some of these results are doubtful; see the notes after them."], "ionisation": {"vertical_ionisation_energy": {"eV": {"ωB97M-V": 9.25, "PBE0-D3(BJ)": 9.04, "r²SCAN-D4": 8.75, "B2GP-PLYP-D3(BJ)": 8.76, "CCSD(T)": 8.97}, "agreement": "They agree on its sign, and span 0.50 eV (5% of ωB97M-V's).", "of_which_eV": {"spin–orbit": -0.11}}, "adiabatic_ionisation_energy": {"eV": {"ωB97M-V": 9.02, "PBE0-D3(BJ)": 8.82, "r²SCAN-D4": 8.6, "B2GP-PLYP-D3(BJ)": 8.65, "CCSD(T)": 8.85}, "agreement": "They agree on its sign, and span 0.42 eV (5% of ωB97M-V's).", "of_which_eV": {"zero-point": 0.02, "spin–orbit": 0.01}}, "the_ion's_relaxation_from_the_neutral's_structure_in_ωB97M-V_eV": -0.36, "the_orbital_that_is_emptied_in_ωB97M-V": {"percent_on": {"Re 5d": 55, "Cl 3p": 36, "O 2p": 6}, "rms_radius_Å": 1.8, "without_that_electron_it_is_a": "doublet"}}, "attachment": {"vertical_electron_affinity": {"eV": {"ωB97M-V": 2.51, "PBE0-D3(BJ)": 2.3, "r²SCAN-D4": 2.09, "B2GP-PLYP-D3(BJ)": 2.24, "CCSD(T)": 2.36}, "agreement": "They agree on its sign, and span 0.42 eV (17% of ωB97M-V's).", "of_which_eV": {"spin–orbit": 0.22}}, "adiabatic_electron_affinity": {"eV": {"ωB97M-V": 2.8, "PBE0-D3(BJ)": 2.53, "r²SCAN-D4": 2.36, "B2GP-PLYP-D3(BJ)": 2.55, "CCSD(T)": 2.69}, "agreement": "They agree on its sign, and span 0.44 eV (16% of ωB97M-V's).", "of_which_eV": {"zero-point": 0.02, "spin–orbit": 0.1}}, "anion's_vertical_detachment_energy": {"eV": {"ωB97M-V": 3.11, "PBE0-D3(BJ)": 2.87, "r²SCAN-D4": 2.65, "B2GP-PLYP-D3(BJ)": 2.82, "CCSD(T)": 2.95}, "agreement": "They agree on its sign, and span 0.46 eV (15% of ωB97M-V's).", "of_which_eV": {"spin–orbit": 0.1}}, "the_ion's_relaxation_from_the_neutral's_structure_in_ωB97M-V_eV": -0.38, "the_extra_electron's_orbital_in_the_relaxed_anion_in_ωB97M-V": {"percent_on": {"Re 5d": 74, "Cl 3p": 22}, "rms_radius_Å": 1.6, "without_that_electron_it_is_a": "triplet"}}, "breaking": {"a_threshold_is": "The least energy that an electron has to bring, for two parts at rest in their lowest forms. An ion can appear later than that, since no barrier or rate of breaking is calculated, and attachment happens only at the molecule's resonances, which aren't calculated either. A negative threshold means that the step gives out energy. To break a bond into neutrals or an ion pair, an electron usually has to excite the molecule first, which can take several eV more than the energy given. Only the breaks that are listed were calculated, and another, such as one within a ligand or the loss of H2 or HX, may need less.", "breaks": [{"parts": [{"species": "ReCl3", "name": "rhenium trichloride", "spins": {"ReCl3": "quintet", "ReCl3⁺": "quartet", "ReCl3⁻": "sextet"}, "in_ωB97M-V_eV": {"adiabatic ionisation energy": 8.33, "adiabatic electron affinity": 2.51}}, {"species": "O", "name": "oxygen atom", "spins": {"O": "triplet", "O⁺": "quartet", "O⁻": "doublet"}, "in_ωB97M-V_eV": {"adiabatic ionisation energy": 13.79, "adiabatic electron affinity": 1.47}}], "thresholds": [{"bond dissociation energy at 0 K": "ReOCl3 → ReCl3 + O", "eV": {"ωB97M-V": 6.14, "PBE0-D3(BJ)": 6.17, "r²SCAN-D4": 6.62, "B2GP-PLYP-D3(BJ)": 6.6, "CCSD(T)": 6.29}, "agreement": "They agree on its sign, and span 0.48 eV (8% of ωB97M-V's).", "of_which_eV": {"zero-point": -0.1, "spin–orbit": 0.04}}, {"dissociative ionisation": "e⁻ + ReOCl3 → ReCl3⁺ + O + 2 e⁻", "eV": {"ωB97M-V": 14.47, "PBE0-D3(BJ)": 14.37, "r²SCAN-D4": 14.66, "B2GP-PLYP-D3(BJ)": 14.73, "CCSD(T)": 14.59}, "agreement": "They agree on its sign, and span 0.36 eV (2% of ωB97M-V's).", "of_which_eV": {"zero-point": -0.08, "spin–orbit": 0.05}, "dissociation_energy_of_ReOCl3⁺_into_these_in_ωB97M-V_eV": 5.45}, {"dissociative ionisation": "e⁻ + ReOCl3 → ReCl3 + O⁺ + 2 e⁻", "eV": {"ωB97M-V": 19.93, "PBE0-D3(BJ)": 20.0, "r²SCAN-D4": 20.31, "B2GP-PLYP-D3(BJ)": 20.25, "CCSD(T)": 19.79}, "agreement": "They agree on its sign, and span 0.52 eV (3% of ωB97M-V's).", "of_which_eV": {"zero-point": -0.1, "spin–orbit": 0.04}, "dissociation_energy_of_ReOCl3⁺_into_these_in_ωB97M-V_eV": 10.91}, {"dissociative attachment": "e⁻ + ReOCl3 → ReCl3⁻ + O", "eV": {"ωB97M-V": 3.64, "PBE0-D3(BJ)": 3.81, "r²SCAN-D4": 4.35, "B2GP-PLYP-D3(BJ)": 4.22, "CCSD(T)": 3.75}, "agreement": "They agree on its sign, and span 0.71 eV (20% of ωB97M-V's).", "of_which_eV": {"zero-point": -0.12, "spin–orbit": 0.09}, "dissociation_energy_of_ReOCl3⁻_into_these_in_ωB97M-V_eV": 6.43}, {"dissociative attachment": "e⁻ + ReOCl3 → ReCl3 + O⁻", "eV": {"ωB97M-V": 4.67, "PBE0-D3(BJ)": 4.8, "r²SCAN-D4": 5.13, "B2GP-PLYP-D3(BJ)": 5.22, "CCSD(T)": 4.9}, "agreement": "They agree on its sign, and span 0.55 eV (12% of ωB97M-V's).", "of_which_eV": {"zero-point": -0.1, "spin–orbit": 0.04}, "dissociation_energy_of_ReOCl3⁻_into_these_in_ωB97M-V_eV": 7.47}, {"ion pair": "e⁻ + ReOCl3 → ReCl3⁺ + O⁻ + e⁻", "eV": {"ωB97M-V": 13.0, "PBE0-D3(BJ)": 13.0, "r²SCAN-D4": 13.17, "B2GP-PLYP-D3(BJ)": 13.36, "CCSD(T)": 13.2}, "agreement": "They agree on its sign, and span 0.36 eV (3% of ωB97M-V's).", "of_which_eV": {"zero-point": -0.08, "spin–orbit": 0.05}}]}, {"parts": [{"species": "ReOCl2", "name": "dichlorooxorhenium", "spins": {"ReOCl2": "doublet", "ReOCl2⁺": "triplet", "ReOCl2⁻": "singlet"}, "in_ωB97M-V_eV": {"adiabatic ionisation energy": 9.18, "adiabatic electron affinity": 1.97}}, {"species": "Cl", "name": "chlorine atom", "spins": {"Cl": "doublet", "Cl⁺": "triplet", "Cl⁻": "singlet"}, "in_ωB97M-V_eV": {"adiabatic ionisation energy": 12.99, "adiabatic electron affinity": 3.59}}], "thresholds": [{"bond dissociation energy at 0 K": "ReOCl3 → ReOCl2 + Cl", "eV": {"ωB97M-V": 3.02, "PBE0-D3(BJ)": 3.22, "r²SCAN-D4": 3.33, "B2GP-PLYP-D3(BJ)": 3.11, "CCSD(T)": 2.98}, "agreement": "They agree on its sign, and span 0.35 eV (12% of ωB97M-V's).", "of_which_eV": {"zero-point": -0.04, "spin–orbit": -0.1}}, {"dissociative ionisation": "e⁻ + ReOCl3 → ReOCl2⁺ + Cl + 2 e⁻", "eV": {"ωB97M-V": 12.2, "PBE0-D3(BJ)": 12.17, "r²SCAN-D4": 12.17, "B2GP-PLYP-D3(BJ)": 12.21, "CCSD(T)": 12.07}, "agreement": "They agree on its sign, and span 0.14 eV (1% of ωB97M-V's).", "of_which_eV": {"zero-point": -0.03, "spin–orbit": -0.07}, "dissociation_energy_of_ReOCl3⁺_into_these_in_ωB97M-V_eV": 3.18}, {"dissociative ionisation": "e⁻ + ReOCl3 → ReOCl2 + Cl⁺ + 2 e⁻", "eV": {"ωB97M-V": 16.01, "PBE0-D3(BJ)": 16.19, "r²SCAN-D4": 16.36, "B2GP-PLYP-D3(BJ)": 16.0, "CCSD(T)": 15.88}, "agreement": "They agree on its sign, and span 0.48 eV (3% of ωB97M-V's).", "of_which_eV": {"zero-point": -0.04, "spin–orbit": -0.08}, "dissociation_energy_of_ReOCl3⁺_into_these_in_ωB97M-V_eV": 6.98}, {"dissociative attachment": "e⁻ + ReOCl3 → ReOCl2⁻ + Cl", "eV": {"ωB97M-V": 1.05, "PBE0-D3(BJ)": 1.37, "r²SCAN-D4": 1.61, "B2GP-PLYP-D3(BJ)": 1.2, "CCSD(T)": 0.95}, "agreement": "They agree on its sign, and span 0.66 eV (63% of ωB97M-V's).", "of_which_eV": {"zero-point": -0.06, "spin–orbit": -0.06}, "dissociation_energy_of_ReOCl3⁻_into_these_in_ωB97M-V_eV": 3.85}, {"dissociative attachment": "e⁻ + ReOCl3 → ReOCl2 + Cl⁻", "eV": {"ωB97M-V": -0.56, "PBE0-D3(BJ)": -0.3, "r²SCAN-D4": -0.24, "B2GP-PLYP-D3(BJ)": -0.4, "CCSD(T)": -0.55}, "agreement": "They agree on its sign, and span 0.32 eV (57% of ωB97M-V's).", "of_which_eV": {"zero-point": -0.04, "spin–orbit": -0.06}, "dissociation_energy_of_ReOCl3⁻_into_these_in_ωB97M-V_eV": 2.23}, {"ion pair": "e⁻ + ReOCl3 → ReOCl2⁺ + Cl⁻ + e⁻", "eV": {"ωB97M-V": 8.62, "PBE0-D3(BJ)": 8.65, "r²SCAN-D4": 8.6, "B2GP-PLYP-D3(BJ)": 8.71, "CCSD(T)": 8.55}, "agreement": "They agree on its sign, and span 0.16 eV (2% of ωB97M-V's).", "of_which_eV": {"zero-point": -0.03, "spin–orbit": -0.03}}]}], "notes": ["In ωB97M-V the lowest dissociative ionisation here is e⁻ + ReOCl3 → ReOCl2⁺ + Cl + 2 e⁻, at 12.20 eV. It's the lowest in the other methods too.", "In ωB97M-V the lowest dissociative attachment here is e⁻ + ReOCl3 → ReOCl2 + Cl⁻, at -0.56 eV. It's the lowest in the other methods too."]}, "structures": [{"species": "ReOCl3", "spin": "triplet", "⟨S²⟩_in_ωB97M-V": 2.01, "spins_relaxed": ["singlet", "triplet"], "electronic_energies_of_other_low_spins_over_this_one_eV": {"singlet": {"ωB97M-V": 0.27, "PBE0-D3(BJ)": 0.25, "r²SCAN-D4": 0.2, "B2GP-PLYP-D3(BJ)": 0.25, "note": "This is a mixture of spins (⟨S²⟩ is 1.00 in ωB97M-V), so the pure singlet's gap may differ much. It's probably about twice as large."}}, "starts_relaxed": {"by the learned potential": 34, "by DFT": 10}, "in_ωB97X-D3(BJ)": {"parts": [{"part": "Re", "count": 1, "Hirshfeld_charge_e": 0.58, "Hirshfeld_spin": 1.42}, {"part": "O", "count": 1, "distances_Å": {"Re–O": 1.663}, "Hirshfeld_charge_e": -0.23, "Hirshfeld_spin": 0.07}, {"part": "Cl", "count": 3, "distances_Å": {"Re–Cl": 2.239}, "Hirshfeld_charge_e": -0.12, "Hirshfeld_spin": 0.17}], "angles_degrees": {"Cl–Re–Cl": [104], "Cl–Re–O": [115]}, "zero_point_energy_eV": 0.19, "harmonic_wavenumbers_cm⁻¹": "73 74 128 223 224 420 422 422 1078", "atoms_Å": "Re 0.000 0.000 0.000; O 0.672 -1.296 -0.797; Cl 1.105 1.929 -0.263; Cl -0.142 -0.243 2.221; Cl -2.094 0.494 -0.620"}}, {"species": "ReOCl3⁺", "spin": "doublet", "⟨S²⟩_in_ωB97M-V": 0.76, "spins_relaxed": ["doublet", "quartet"], "starts_relaxed": {"by the learned potential": 26, "by DFT": 10}, "in_ωB97X-D3(BJ)": {"parts": [{"part": "Re", "count": 1, "Hirshfeld_charge_e": 0.77, "Hirshfeld_spin": 0.65}, {"part": "O", "count": 1, "distances_Å": {"Re–O": 1.643}, "Hirshfeld_charge_e": -0.11, "Hirshfeld_spin": 0.01}, {"part": "Cl", "count": 1, "distances_Å": {"Re–Cl": 2.164}, "Hirshfeld_charge_e": 0.12, "Hirshfeld_spin": 0.05}, {"part": "Cl", "count": 2, "distances_Å": {"Re–Cl": 2.17}, "Hirshfeld_charge_e": 0.1, "Hirshfeld_spin": 0.15}], "angles_degrees": {"Cl–Re–Cl": [100, 111], "Cl–Re–O": [107, 119]}, "zero_point_energy_eV": 0.207, "harmonic_wavenumbers_cm⁻¹": "65 118 145 165 254 475 478 493 1140", "atoms_Å": "Re 0.000 0.000 0.000; O 0.404 -1.456 -0.644; Cl 1.262 1.709 -0.414; Cl -0.235 -0.282 2.139; Cl -2.055 0.407 -0.567"}}, {"species": "ReOCl3⁻", "spin": "doublet", "⟨S²⟩_in_ωB97M-V": 0.75, "spins_relaxed": ["doublet", "quartet"], "starts_relaxed": {"by the learned potential": 44, "by DFT": 19}, "in_ωB97X-D3(BJ)": {"parts": [{"part": "Re", "count": 1, "Hirshfeld_charge_e": 0.32, "Hirshfeld_spin": 0.79}, {"part": "O", "count": 1, "distances_Å": {"Re–O": 1.676}, "Hirshfeld_charge_e": -0.34, "Hirshfeld_spin": 0.05}, {"part": "Cl", "count": 1, "distances_Å": {"Re–Cl": 2.345}, "Hirshfeld_charge_e": -0.35, "Hirshfeld_spin": 0.05}, {"part": "Cl", "count": 2, "distances_Å": {"Re–Cl": 2.32}, "Hirshfeld_charge_e": -0.32, "Hirshfeld_spin": 0.05}], "angles_degrees": {"Cl–Re–Cl": [92, 121], "Cl–Re–O": [115, 116]}, "zero_point_energy_eV": 0.167, "harmonic_wavenumbers_cm⁻¹": "57 77 127 162 197 338 348 354 1032", "atoms_Å": "Re 0.000 0.000 0.000; O 0.605 -1.351 -0.786; Cl 1.229 1.976 -0.293; Cl 0.317 0.035 2.298; Cl -1.902 0.933 -0.945"}}], "notes_on_the_results": {"doubts": ["CCSD(T) is unsure, since its triples move it by 0.91 eV for e⁻ + ReOCl3 → ReCl3⁻ + O (and over 0.6 eV for 2 more thresholds).", "The quartet of ReCl3⁻ lies too close to its sextet to be sure of its spin.", "The methods disagree on the spin of ReOCl2⁺: the singlet is lower in B2GP-PLYP-D3(BJ), by up to 0.06 eV. The relaxed ReOCl2⁺ is taken as the triplet in every method."]}, "run_times": ["search over shapes, conformers and spins, with the learned potential OrbMol-v2, 2 runs (4 to 5 atoms): 25 to 26 s each on 4 vCPUs (AMD EPYC).", "ωB97X-D3(BJ) relaxations of a neutral species, with its vibrations, and its single points in four functionals and with spin–orbit coupling, and its ions at that structure, its Hartree–Fock orbitals and its dipole in small fields, in PySCF (5 atoms): 1,027 s on 8 vCPUs (Intel Xeon).", "CCSD(T) in a quadruple-zeta basis, in PySCF, 18 runs (4 to 5 atoms): 255 to 2,646 s each on 16 vCPUs (AMD EPYC, Intel Xeon).", "search over the ions' shapes, conformers and spins, with the learned potential OrbMol-v2, 3 runs (4 to 5 atoms): 25 to 42 s each on 4 vCPUs (AMD EPYC).", "ωB97X-D3(BJ) relaxations of a cation, with its vibrations, and its single points in four functionals and with spin–orbit coupling, in PySCF (5 atoms): 1,279 s on 8 vCPUs (AMD EPYC).", "ωB97X-D3(BJ) relaxations of an anion, with its vibrations, and its single points in four functionals and with spin–orbit coupling, in PySCF (5 atoms): 1,123 s on 8 vCPUs (AMD EPYC).", "ωB97X-D3(BJ) relaxations of a neutral species, with its vibrations, and its single points in four functionals and with spin–orbit coupling, and its ions at that structure, its Hartree–Fock orbitals and its dipole in small fields, in PySCF, 4 runs (1 to 4 atoms): 20 to 946 s each on 4 vCPUs (AMD EPYC, Intel Xeon).", "ωB97X-D3(BJ) relaxations of a cation, with its vibrations, and its single points in four functionals and with spin–orbit coupling, in PySCF, 4 runs (1 to 4 atoms): 7 to 1,097 s each on 4 vCPUs (AMD EPYC).", "ωB97X-D3(BJ) relaxations of an anion, with its vibrations, and its single points in four functionals and with spin–orbit coupling, in PySCF, 4 runs (1 to 4 atoms): 10 to 1,437 s each on 4 vCPUs (AMD EPYC).", "CCSD(T) in a quadruple-zeta basis, in PySCF, 6 runs (1 atoms): 5 to 10 s each on 4 vCPUs (AMD EPYC)."]}